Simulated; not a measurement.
{"series": "A molecule breaks one of a surface atom's bonds (the etchant: H₂S; the proton's relay: none; the atom's end groups: F; the atom's bonds to the solid: 3; the kind of bond: one to the solid)", "what_changes": "the surface and its site", "about": "These values are gathered from the members' own records, and the series may have further members that aren't given here. A pair of members is compared in the methods that have both. The methods disagree on it if two put it in opposite orders, each by more than any stated margin, and it's otherwise too close to tell if one is within that margin. Signs are counted likewise. A percentage is null where the mean size is within the margin. Agreement between methods doesn't show that they're right.", "quantities": [{"quantity": "the barrier from the lowest earlier minimum on the surface to the saddle, in eV", "methods_and_checks": ["Plane-wave PAW DFT on slabs in VASP 6.6.1, with no zero-point terms. A learned potential proposed the structures, r²SCAN+rVV10 converged them, and any other method is a single point on those. Where 17 saddles from the same search were set against experiments, mostly for small molecules on silicon and metals, r²SCAN+rVV10's energy from the gas was off by 0.38 eV on average (70% of their mean size), and too low in 16. Against seven measured activation energies of eliminations from silanes, halodisilanes and germanes in the gas, r²SCAN+rVV10 with zero-point terms was off by 0.18 eV on average (8%), and missed our mark on the changes between like reactions (0.28 eV off, or about 100% of their mean size). On those molecules ωB97M-V (7%) and CCSD(T) (5%) met our marks. The highest step of one atom's removal didn't predict the measured activation energies of eight whole etches of Si and SiO₂, and missed our mark. Three of those, all by halogens or their atoms, had a stage for which no path to a stable product was found, and the other five were off by 0.8 eV on average (about 80%). These checks, and any counts of repeated searches, are from calculations in our DFT code, another code. The quickest 26 of 28 steps that were searched afresh in both codes had the same sort of outcome, though in one a search found only a part of the path. Their r²SCAN+rVV10 barriers and other energies differed by a mean 0.018 eV (under 2%), and by at most 0.05 eV but for two reaction energies (0.13 and 0.28 eV), whose searches probably found different products. The other 2 weren't compared. RPBE has no dispersion term, so can put a state that dispersion binds, as it does a large adsorbed molecule, far too high. The methods' agreement is therefore also counted without it. A value “on a cluster” is a hybrid's on the slab, corrected to the named method on a cluster that is cut from it, and so isn't independent of that hybrid's."], "members": [{"member": "amorphous SiO₂ with 4.1 OH per nm²; site 1; (*O)₃SiF; bond to *O (a back bond)", "note": "Its own record lists a doubt. It counts from a form of the surface 0.25 eV below the prepared one.", "r²SCAN+rVV10": 1.9, "CCSD(T) on a cluster": 2.24, "HSE06-D3(BJ)": 1.97, "rev-vdW-DF2": 1.79, "RPBE": 1.79, "ωB97M-V on a cluster": 2.11}, {"member": "α-cristobalite SiO₂(101) with 4.9 single silanols per nm²; site 1; (*O)₃SiF; bond to *O (a back bond)", "r²SCAN+rVV10": 1.93, "CCSD(T) on a cluster": 2.21, "HSE06-D3(BJ)": 1.94, "rev-vdW-DF2": 1.83, "RPBE": 1.97, "ωB97M-V on a cluster": 2.08}, {"member": "β-Si₃N₄(0001) with 6.0 NH₂ and 6.0 NH per nm²; site 1; (*N)₂(*NH)SiF; bond to *NH (a back bond)", "note": "Its own record lists a doubt. The bond may stay as a dative one, so this is an addition across it.", "r²SCAN+rVV10": 1.34, "CCSD(T) on a cluster": 1.51, "HSE06-D3(BJ)": 1.34, "rev-vdW-DF2": 1.3, "RPBE": 1.64, "ωB97M-V on a cluster": 1.42}], "agreement": {"margin": 0.03, "all methods but CCSD(T) on a cluster and RPBE and ωB97M-V on a cluster": {"on_each_member's_sign": {"agree": 3, "disagree": 0}, "on_each_pair's_order": {"agree": 2, "disagree": 0, "too_close_to_tell": 1}}, "all methods": {"on_each_member's_sign": {"agree": 3, "disagree": 0}, "on_each_pair's_order": {"agree": 2, "disagree": 0, "too_close_to_tell": 1}}, "HSE06-D3(BJ) against r²SCAN+rVV10": {"on_each_member's_sign": {"agree": 3, "disagree": 0}, "on_each_pair's_order": {"agree": 2, "disagree": 0, "too_close_to_tell": 1}, "mean_difference": 0.0267, "mean_absolute_difference_as_percent_of_the_mean_size": 1.5, "mean_absolute_difference_in_changes_between_members_as_percent_of_their_mean_size": 11.9}, "rev-vdW-DF2 against r²SCAN+rVV10": {"on_each_member's_sign": {"agree": 3, "disagree": 0}, "on_each_pair's_order": {"agree": 2, "disagree": 0, "too_close_to_tell": 1}, "mean_difference": -0.0833, "mean_absolute_difference_as_percent_of_the_mean_size": 4.8, "mean_absolute_difference_in_changes_between_members_as_percent_of_their_mean_size": 11.9}, "CCSD(T) on a cluster against r²SCAN+rVV10": {"on_each_member's_sign": {"agree": 3, "disagree": 0}, "on_each_pair's_order": {"agree": 2, "disagree": 0, "too_close_to_tell": 1}, "mean_difference": 0.263, "mean_absolute_difference_as_percent_of_the_mean_size": 15.3, "mean_absolute_difference_in_changes_between_members_as_percent_of_their_mean_size": 28.8}, "RPBE against r²SCAN+rVV10": {"on_each_member's_sign": {"agree": 3, "disagree": 0}, "on_each_pair's_order": {"agree": 2, "disagree": 0, "too_close_to_tell": 1}, "mean_difference": 0.0767, "mean_absolute_difference_as_percent_of_the_mean_size": 8.7, "mean_absolute_difference_in_changes_between_members_as_percent_of_their_mean_size": 69.5}, "ωB97M-V on a cluster against r²SCAN+rVV10": {"on_each_member's_sign": {"agree": 3, "disagree": 0}, "on_each_pair's_order": {"agree": 2, "disagree": 0, "too_close_to_tell": 1}, "mean_difference": 0.147, "mean_absolute_difference_as_percent_of_the_mean_size": 8.5, "mean_absolute_difference_in_changes_between_members_as_percent_of_their_mean_size": 22.0}}}, {"quantity": "the largest rise on the whole way from the reactants to the products, any desorption included, in eV", "methods_and_checks": ["Plane-wave PAW DFT on slabs in VASP 6.6.1, with no zero-point terms. A learned potential proposed the structures, r²SCAN+rVV10 converged them, and any other method is a single point on those. Where 17 saddles from the same search were set against experiments, mostly for small molecules on silicon and metals, r²SCAN+rVV10's energy from the gas was off by 0.38 eV on average (70% of their mean size), and too low in 16. Against seven measured activation energies of eliminations from silanes, halodisilanes and germanes in the gas, r²SCAN+rVV10 with zero-point terms was off by 0.18 eV on average (8%), and missed our mark on the changes between like reactions (0.28 eV off, or about 100% of their mean size). On those molecules ωB97M-V (7%) and CCSD(T) (5%) met our marks. The highest step of one atom's removal didn't predict the measured activation energies of eight whole etches of Si and SiO₂, and missed our mark. Three of those, all by halogens or their atoms, had a stage for which no path to a stable product was found, and the other five were off by 0.8 eV on average (about 80%). These checks, and any counts of repeated searches, are from calculations in our DFT code, another code. The quickest 26 of 28 steps that were searched afresh in both codes had the same sort of outcome, though in one a search found only a part of the path. Their r²SCAN+rVV10 barriers and other energies differed by a mean 0.018 eV (under 2%), and by at most 0.05 eV but for two reaction energies (0.13 and 0.28 eV), whose searches probably found different products. The other 2 weren't compared. RPBE has no dispersion term, so can put a state that dispersion binds, as it does a large adsorbed molecule, far too high. The methods' agreement is therefore also counted without it. A value “on a cluster” is a hybrid's on the slab, corrected to the named method on a cluster that is cut from it, and so isn't independent of that hybrid's."], "members": [{"member": "amorphous SiO₂ with 4.1 OH per nm²; site 1; (*O)₃SiF; bond to *O (a back bond)", "note": "Its own record lists a doubt. It counts from a form of the surface 0.25 eV below the prepared one.", "r²SCAN+rVV10": 1.9, "CCSD(T) on a cluster": 2.24, "HSE06-D3(BJ)": 1.97, "rev-vdW-DF2": 1.79, "RPBE": 1.87, "ωB97M-V on a cluster": 2.11}, {"member": "α-cristobalite SiO₂(101) with 4.9 single silanols per nm²; site 1; (*O)₃SiF; bond to *O (a back bond)", "r²SCAN+rVV10": 1.93, "CCSD(T) on a cluster": 2.21, "HSE06-D3(BJ)": 1.94, "rev-vdW-DF2": 1.83, "RPBE": 1.97, "ωB97M-V on a cluster": 2.08}, {"member": "β-Si₃N₄(0001) with 6.0 NH₂ and 6.0 NH per nm²; site 1; (*N)₂(*NH)SiF; bond to *NH (a back bond)", "note": "Its own record lists a doubt. The bond may stay as a dative one, so this is an addition across it.", "r²SCAN+rVV10": 1.34, "CCSD(T) on a cluster": 1.51, "HSE06-D3(BJ)": 1.34, "rev-vdW-DF2": 1.3, "RPBE": 1.67, "ωB97M-V on a cluster": 1.42}], "agreement": {"margin": 0.03, "all methods but CCSD(T) on a cluster and RPBE and ωB97M-V on a cluster": {"on_each_member's_sign": {"agree": 3, "disagree": 0}, "on_each_pair's_order": {"agree": 2, "disagree": 0, "too_close_to_tell": 1}}, "all methods": {"on_each_member's_sign": {"agree": 3, "disagree": 0}, "on_each_pair's_order": {"agree": 2, "disagree": 0, "too_close_to_tell": 1}}, "HSE06-D3(BJ) against r²SCAN+rVV10": {"on_each_member's_sign": {"agree": 3, "disagree": 0}, "on_each_pair's_order": {"agree": 2, "disagree": 0, "too_close_to_tell": 1}, "mean_difference": 0.0267, "mean_absolute_difference_as_percent_of_the_mean_size": 1.5, "mean_absolute_difference_in_changes_between_members_as_percent_of_their_mean_size": 11.9}, "rev-vdW-DF2 against r²SCAN+rVV10": {"on_each_member's_sign": {"agree": 3, "disagree": 0}, "on_each_pair's_order": {"agree": 2, "disagree": 0, "too_close_to_tell": 1}, "mean_difference": -0.0833, "mean_absolute_difference_as_percent_of_the_mean_size": 4.8, "mean_absolute_difference_in_changes_between_members_as_percent_of_their_mean_size": 11.9}, "CCSD(T) on a cluster against r²SCAN+rVV10": {"on_each_member's_sign": {"agree": 3, "disagree": 0}, "on_each_pair's_order": {"agree": 2, "disagree": 0, "too_close_to_tell": 1}, "mean_difference": 0.263, "mean_absolute_difference_as_percent_of_the_mean_size": 15.3, "mean_absolute_difference_in_changes_between_members_as_percent_of_their_mean_size": 28.8}, "RPBE against r²SCAN+rVV10": {"on_each_member's_sign": {"agree": 3, "disagree": 0}, "on_each_pair's_order": {"agree": 2, "disagree": 0, "too_close_to_tell": 1}, "mean_difference": 0.113, "mean_absolute_difference_as_percent_of_the_mean_size": 7.7, "mean_absolute_difference_in_changes_between_members_as_percent_of_their_mean_size": 61.0}, "ωB97M-V on a cluster against r²SCAN+rVV10": {"on_each_member's_sign": {"agree": 3, "disagree": 0}, "on_each_pair's_order": {"agree": 2, "disagree": 0, "too_close_to_tell": 1}, "mean_difference": 0.147, "mean_absolute_difference_as_percent_of_the_mean_size": 8.5, "mean_absolute_difference_in_changes_between_members_as_percent_of_their_mean_size": 22.0}}}, {"quantity": "the saddle's energy from the gas, in eV", "methods_and_checks": ["Plane-wave PAW DFT on slabs in VASP 6.6.1, with no zero-point terms. A learned potential proposed the structures, r²SCAN+rVV10 converged them, and any other method is a single point on those. Where 17 saddles from the same search were set against experiments, mostly for small molecules on silicon and metals, r²SCAN+rVV10's energy from the gas was off by 0.38 eV on average (70% of their mean size), and too low in 16. Against seven measured activation energies of eliminations from silanes, halodisilanes and germanes in the gas, r²SCAN+rVV10 with zero-point terms was off by 0.18 eV on average (8%), and missed our mark on the changes between like reactions (0.28 eV off, or about 100% of their mean size). On those molecules ωB97M-V (7%) and CCSD(T) (5%) met our marks. The highest step of one atom's removal didn't predict the measured activation energies of eight whole etches of Si and SiO₂, and missed our mark. Three of those, all by halogens or their atoms, had a stage for which no path to a stable product was found, and the other five were off by 0.8 eV on average (about 80%). These checks, and any counts of repeated searches, are from calculations in our DFT code, another code. The quickest 26 of 28 steps that were searched afresh in both codes had the same sort of outcome, though in one a search found only a part of the path. Their r²SCAN+rVV10 barriers and other energies differed by a mean 0.018 eV (under 2%), and by at most 0.05 eV but for two reaction energies (0.13 and 0.28 eV), whose searches probably found different products. The other 2 weren't compared. RPBE has no dispersion term, so can put a state that dispersion binds, as it does a large adsorbed molecule, far too high. The methods' agreement is therefore also counted without it. A value “on a cluster” is a hybrid's on the slab, corrected to the named method on a cluster that is cut from it, and so isn't independent of that hybrid's."], "members": [{"member": "amorphous SiO₂ with 4.1 OH per nm²; site 1; (*O)₃SiF; bond to *O (a back bond)", "note": "Its own record lists a doubt. It counts from a form of the surface 0.25 eV below the prepared one.", "r²SCAN+rVV10": 1.48, "CCSD(T) on a cluster": 1.8, "HSE06-D3(BJ)": 1.5, "rev-vdW-DF2": 1.38, "RPBE": 1.87, "ωB97M-V on a cluster": 1.66}, {"member": "α-cristobalite SiO₂(101) with 4.9 single silanols per nm²; site 1; (*O)₃SiF; bond to *O (a back bond)", "r²SCAN+rVV10": 1.45, "CCSD(T) on a cluster": 1.72, "HSE06-D3(BJ)": 1.43, "rev-vdW-DF2": 1.36, "RPBE": 1.79, "ωB97M-V on a cluster": 1.59}, {"member": "β-Si₃N₄(0001) with 6.0 NH₂ and 6.0 NH per nm²; site 1; (*N)₂(*NH)SiF; bond to *NH (a back bond)", "note": "Its own record lists a doubt. The bond may stay as a dative one, so this is an addition across it.", "r²SCAN+rVV10": 1.03, "CCSD(T) on a cluster": 1.2, "HSE06-D3(BJ)": 1.01, "rev-vdW-DF2": 1.02, "RPBE": 1.65, "ωB97M-V on a cluster": 1.11}], "agreement": {"margin": 0.03, "all methods but CCSD(T) on a cluster and RPBE and ωB97M-V on a cluster": {"on_each_member's_sign": {"agree": 3, "disagree": 0}, "on_each_pair's_order": {"agree": 2, "disagree": 0, "too_close_to_tell": 1}}, "all methods": {"on_each_member's_sign": {"agree": 3, "disagree": 0}, "on_each_pair's_order": {"agree": 2, "disagree": 0, "too_close_to_tell": 1}}, "HSE06-D3(BJ) against r²SCAN+rVV10": {"on_each_member's_sign": {"agree": 3, "disagree": 0}, "on_each_pair's_order": {"agree": 2, "disagree": 0, "too_close_to_tell": 1}, "mean_difference": -0.00667, "mean_absolute_difference_as_percent_of_the_mean_size": 1.5, "mean_absolute_difference_in_changes_between_members_as_percent_of_their_mean_size": 8.9}, "rev-vdW-DF2 against r²SCAN+rVV10": {"on_each_member's_sign": {"agree": 3, "disagree": 0}, "on_each_pair's_order": {"agree": 2, "disagree": 0, "too_close_to_tell": 1}, "mean_difference": -0.0667, "mean_absolute_difference_as_percent_of_the_mean_size": 5.1, "mean_absolute_difference_in_changes_between_members_as_percent_of_their_mean_size": 20.0}, "CCSD(T) on a cluster against r²SCAN+rVV10": {"on_each_member's_sign": {"agree": 3, "disagree": 0}, "on_each_pair's_order": {"agree": 2, "disagree": 0, "too_close_to_tell": 1}, "mean_difference": 0.253, "mean_absolute_difference_as_percent_of_the_mean_size": 19.2, "mean_absolute_difference_in_changes_between_members_as_percent_of_their_mean_size": 33.3}, "RPBE against r²SCAN+rVV10": {"on_each_member's_sign": {"agree": 3, "disagree": 0}, "on_each_pair's_order": {"agree": 2, "disagree": 0, "too_close_to_tell": 1}, "mean_difference": 0.45, "mean_absolute_difference_as_percent_of_the_mean_size": 34.1, "mean_absolute_difference_in_changes_between_members_as_percent_of_their_mean_size": 62.2}, "ωB97M-V on a cluster against r²SCAN+rVV10": {"on_each_member's_sign": {"agree": 3, "disagree": 0}, "on_each_pair's_order": {"agree": 2, "disagree": 0, "too_close_to_tell": 1}, "mean_difference": 0.133, "mean_absolute_difference_as_percent_of_the_mean_size": 10.1, "mean_absolute_difference_in_changes_between_members_as_percent_of_their_mean_size": 22.2}}}, {"quantity": "the adsorption energy, in eV", "methods_and_checks": ["Plane-wave PAW DFT on slabs in VASP 6.6.1, with no zero-point terms. A learned potential proposed the structures, r²SCAN+rVV10 converged them, and any other method is a single point on those. Where 17 saddles from the same search were set against experiments, mostly for small molecules on silicon and metals, r²SCAN+rVV10's energy from the gas was off by 0.38 eV on average (70% of their mean size), and too low in 16. Against seven measured activation energies of eliminations from silanes, halodisilanes and germanes in the gas, r²SCAN+rVV10 with zero-point terms was off by 0.18 eV on average (8%), and missed our mark on the changes between like reactions (0.28 eV off, or about 100% of their mean size). On those molecules ωB97M-V (7%) and CCSD(T) (5%) met our marks. The highest step of one atom's removal didn't predict the measured activation energies of eight whole etches of Si and SiO₂, and missed our mark. Three of those, all by halogens or their atoms, had a stage for which no path to a stable product was found, and the other five were off by 0.8 eV on average (about 80%). These checks, and any counts of repeated searches, are from calculations in our DFT code, another code. The quickest 26 of 28 steps that were searched afresh in both codes had the same sort of outcome, though in one a search found only a part of the path. Their r²SCAN+rVV10 barriers and other energies differed by a mean 0.018 eV (under 2%), and by at most 0.05 eV but for two reaction energies (0.13 and 0.28 eV), whose searches probably found different products. The other 2 weren't compared. RPBE has no dispersion term, so can put a state that dispersion binds, as it does a large adsorbed molecule, far too high. The methods' agreement is therefore also counted without it. A value “on a cluster” is a hybrid's on the slab, corrected to the named method on a cluster that is cut from it, and so isn't independent of that hybrid's."], "members": [{"member": "amorphous SiO₂ with 4.1 OH per nm²; site 1; (*O)₃SiF; bond to *O (a back bond)", "note": "Its own record lists a doubt. It counts from a form of the surface 0.25 eV below the prepared one.", "r²SCAN+rVV10": -0.43, "CCSD(T) on a cluster": -0.45, "HSE06-D3(BJ)": -0.47, "rev-vdW-DF2": -0.41, "RPBE": 0.09, "ωB97M-V on a cluster": -0.45}, {"member": "α-cristobalite SiO₂(101) with 4.9 single silanols per nm²; site 1; (*O)₃SiF; bond to *O (a back bond)", "r²SCAN+rVV10": -0.48, "CCSD(T) on a cluster": -0.49, "HSE06-D3(BJ)": -0.5, "rev-vdW-DF2": -0.47, "RPBE": -0.18, "ωB97M-V on a cluster": -0.49}, {"member": "β-Si₃N₄(0001) with 6.0 NH₂ and 6.0 NH per nm²; site 1; (*N)₂(*NH)SiF; bond to *NH (a back bond)", "note": "Its own record lists a doubt. The bond may stay as a dative one, so this is an addition across it.", "r²SCAN+rVV10": -0.31, "CCSD(T) on a cluster": -0.3, "HSE06-D3(BJ)": -0.33, "rev-vdW-DF2": -0.28, "RPBE": 0.01, "ωB97M-V on a cluster": -0.31}], "agreement": {"margin": 0.03, "all methods but CCSD(T) on a cluster and RPBE and ωB97M-V on a cluster": {"on_each_member's_sign": {"agree": 3, "disagree": 0}, "on_each_pair's_order": {"agree": 2, "disagree": 0, "too_close_to_tell": 1}}, "all methods": {"on_each_member's_sign": {"agree": 1, "disagree": 1, "too_close_to_tell": 1}, "on_each_pair's_order": {"agree": 1, "disagree": 1, "too_close_to_tell": 1}}, "HSE06-D3(BJ) against r²SCAN+rVV10": {"on_each_member's_sign": {"agree": 3, "disagree": 0}, "on_each_pair's_order": {"agree": 2, "disagree": 0, "too_close_to_tell": 1}, "mean_difference": -0.0267, "mean_absolute_difference_as_percent_of_the_mean_size": 6.6, "mean_absolute_difference_in_changes_between_members_as_percent_of_their_mean_size": 11.8}, "rev-vdW-DF2 against r²SCAN+rVV10": {"on_each_member's_sign": {"agree": 3, "disagree": 0}, "on_each_pair's_order": {"agree": 3, "disagree": 0}, "mean_difference": 0.02, "mean_absolute_difference_as_percent_of_the_mean_size": 4.9, "mean_absolute_difference_in_changes_between_members_as_percent_of_their_mean_size": 11.8}, "CCSD(T) on a cluster against r²SCAN+rVV10": {"on_each_member's_sign": {"agree": 3, "disagree": 0}, "on_each_pair's_order": {"agree": 3, "disagree": 0}, "mean_difference": -0.00667, "mean_absolute_difference_as_percent_of_the_mean_size": 3.3, "mean_absolute_difference_in_changes_between_members_as_percent_of_their_mean_size": 17.6}, "RPBE against r²SCAN+rVV10": {"on_each_member's_sign": {"agree": 1, "disagree": 1, "too_close_to_tell": 1}, "on_each_pair's_order": {"agree": 2, "disagree": 1}, "mean_difference": 0.38, "mean_absolute_difference_as_percent_of_the_mean_size": 93.4, "mean_absolute_difference_in_changes_between_members_as_percent_of_their_mean_size": 129.4}, "ωB97M-V on a cluster against r²SCAN+rVV10": {"on_each_member's_sign": {"agree": 3, "disagree": 0}, "on_each_pair's_order": {"agree": 3, "disagree": 0}, "mean_difference": -0.01, "mean_absolute_difference_as_percent_of_the_mean_size": 2.5, "mean_absolute_difference_in_changes_between_members_as_percent_of_their_mean_size": 11.8}}}, {"quantity": "the reaction energy, in eV", "methods_and_checks": ["Plane-wave PAW DFT on slabs in VASP 6.6.1, with no zero-point terms. A learned potential proposed the structures, r²SCAN+rVV10 converged them, and any other method is a single point on those. Where 17 saddles from the same search were set against experiments, mostly for small molecules on silicon and metals, r²SCAN+rVV10's energy from the gas was off by 0.38 eV on average (70% of their mean size), and too low in 16. Against seven measured activation energies of eliminations from silanes, halodisilanes and germanes in the gas, r²SCAN+rVV10 with zero-point terms was off by 0.18 eV on average (8%), and missed our mark on the changes between like reactions (0.28 eV off, or about 100% of their mean size). On those molecules ωB97M-V (7%) and CCSD(T) (5%) met our marks. The highest step of one atom's removal didn't predict the measured activation energies of eight whole etches of Si and SiO₂, and missed our mark. Three of those, all by halogens or their atoms, had a stage for which no path to a stable product was found, and the other five were off by 0.8 eV on average (about 80%). These checks, and any counts of repeated searches, are from calculations in our DFT code, another code. The quickest 26 of 28 steps that were searched afresh in both codes had the same sort of outcome, though in one a search found only a part of the path. Their r²SCAN+rVV10 barriers and other energies differed by a mean 0.018 eV (under 2%), and by at most 0.05 eV but for two reaction energies (0.13 and 0.28 eV), whose searches probably found different products. The other 2 weren't compared. RPBE has no dispersion term, so can put a state that dispersion binds, as it does a large adsorbed molecule, far too high. The methods' agreement is therefore also counted without it. A value “on a cluster” is a hybrid's on the slab, corrected to the named method on a cluster that is cut from it, and so isn't independent of that hybrid's."], "members": [{"member": "amorphous SiO₂ with 4.1 OH per nm²; site 1; (*O)₃SiF; bond to *O (a back bond)", "note": "Its own record lists a doubt. It counts from a form of the surface 0.25 eV below the prepared one. It's to the lowest product found. The path's own is -0.37 eV in r²SCAN+rVV10. ", "r²SCAN+rVV10": -0.45, "HSE06-D3(BJ)": -0.51, "rev-vdW-DF2": -0.48, "RPBE": -0.48}, {"member": "α-cristobalite SiO₂(101) with 4.9 single silanols per nm²; site 1; (*O)₃SiF; bond to *O (a back bond)", "note": "It's to the lowest product found, which is at another bond or site than the path. The path's own is +1.10 eV in r²SCAN+rVV10.", "r²SCAN+rVV10": 0.35, "HSE06-D3(BJ)": 0.35, "rev-vdW-DF2": 0.34, "RPBE": 0.87}, {"member": "β-Si₃N₄(0001) with 6.0 NH₂ and 6.0 NH per nm²; site 1; (*N)₂(*NH)SiF; bond to *NH (a back bond)", "note": "Its own record lists a doubt. The bond may stay as a dative one, so this is an addition across it.", "r²SCAN+rVV10": 0.97, "CCSD(T) on a cluster": 1.12, "HSE06-D3(BJ)": 0.95, "rev-vdW-DF2": 0.96, "RPBE": 1.67, "ωB97M-V on a cluster": 1.06}], "agreement": {"margin": 0.03, "all methods but RPBE and CCSD(T) on a cluster and ωB97M-V on a cluster": {"on_each_member's_sign": {"agree": 3, "disagree": 0}, "on_each_pair's_order": {"agree": 3, "disagree": 0}}, "all methods": {"on_each_member's_sign": {"agree": 3, "disagree": 0}, "on_each_pair's_order": {"agree": 3, "disagree": 0}}, "HSE06-D3(BJ) against r²SCAN+rVV10": {"on_each_member's_sign": {"agree": 3, "disagree": 0}, "on_each_pair's_order": {"agree": 3, "disagree": 0}, "mean_difference": -0.0267, "mean_absolute_difference_as_percent_of_the_mean_size": 4.5, "mean_absolute_difference_in_changes_between_members_as_percent_of_their_mean_size": 4.2}, "rev-vdW-DF2 against r²SCAN+rVV10": {"on_each_member's_sign": {"agree": 3, "disagree": 0}, "on_each_pair's_order": {"agree": 3, "disagree": 0}, "mean_difference": -0.0167, "mean_absolute_difference_as_percent_of_the_mean_size": 2.8, "mean_absolute_difference_in_changes_between_members_as_percent_of_their_mean_size": 1.4}, "RPBE against r²SCAN+rVV10": {"on_each_member's_sign": {"agree": 3, "disagree": 0}, "on_each_pair's_order": {"agree": 3, "disagree": 0}, "mean_difference": 0.397, "mean_absolute_difference_as_percent_of_the_mean_size": 70.6, "mean_absolute_difference_in_changes_between_members_as_percent_of_their_mean_size": 51.4}}}]}